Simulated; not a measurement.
{"formula": "Mg4In10Ga", "space_group": "I4/m", "property": "optical response and colour of a metal", "method": {"name": "r²SCAN", "program": "dft", "known_error": "In our tests on 21 metals, its reflectance near 633 nm missed the measured one by 4 percentage points in the median, but by 19 to 28 in copper, TiN and AuAl₂, and in an earlier test by 38 in VN."}, "notes": ["The spectrum is that of independent particles, without local fields or spin–orbit coupling. The free electrons' damping isn't calculated, but taken as 0.1 eV. The transitions between bands are smeared by 0.1 eV, and their lifetimes, which would smooth peaks and dips, are left out.", "A reflectance is a flat surface's at normal incidence, and the colour is that of its mirror reflection in daylight. They and ε are means over polarisations. The film is free-standing and has that mean ε, and the sunlight is AM1.5G. The sphere is far smaller than the wavelength, and a value for a range is a mean over photon energy.", "The lowest plasmon is taken as the first energy at which ε₁ rises through zero with an ε₂ under 2, or under 5 if that zero is sharp. The strongest peak of energy loss can lie far higher. Over 8 eV ε₁ often grazes zero, so the plasmon can be many eV wide, and another zero could have counted. Its energy hasn't been tested against measurement."], "structure": {"cell": {"a": 10.089, "c": 7.728}, "sites": [["Mg", "8h", 0.2539, 0.4259, 0], ["In", "4d", 0, 0.5, 0.25], ["In", "16i", 0.1048, 0.2133, 0.2014], ["Ga", "2a", 0, 0, 0]], "relaxed_in": "r²SCAN", "starting_structure": "a calculated one from the Alexandria database"}, "values": {"unscreened_plasma_energy_of_free_electrons_eV": 5.67, "least_unscreened_plasma_energy_over_polarisations_eV": 4.67, "polarisation_of_plasmon_and_onset": "across c", "lowest_plasmon_eV": 11.24, "interband_onset_eV": null, "reflectance_percent": {"450 nm": 77, "550 nm": 81, "633 nm": 83, "650 nm": 83}, "permittivity_at_633_nm": {"ε1": -26, "ε2": 16}, "interband_ε2": {"0.5 eV": 162, "0.75 eV": 110, "1 eV": 68, "1.25 eV": 42, "1.5 eV": 27, "2 eV": 15, "3 eV": 7.8, "5 eV": 2.0}, "plasmonic_quality_−ε1/ε2_at_633_nm": 1.7, "colour_CIELAB": {"L*": 92, "a*": 0, "b*": 3, "C*": 3}, "sunlight_absorbed_by_an_opaque_piece_percent": 17, "daylight_through_a_10_nm_film_percent": 22, "width_of_hyperbolic_range_eV": 0.0, "absorption_of_a_small_sphere_in_water_um2_per_um3": {"400 to 700 nm": 10, "700 to 1350 nm": 1.6}, "mean_interband_ε2_from_800_to_2500_nm": 76}, "ground_state": {"method": "r²SCAN", "program": "dft", "energy_above_hull_meV_per_atom": 83, "magnetic_order": "none"}, "notes_on_the_results": {"notes": ["The free electrons' plasma energy is 5.67 eV (6.1 across c and 4.7 along c). The plasmon is given for light polarised across c, where the crystal conducts best. With the transitions between bands, the lowest plasmon lies at 11.24 eV, where that polarisation's ε₁ rises through zero and ε₂, with the free electrons' part, is 0.14.", "For light polarised across c, the ε₂ of the transitions between bands is already over 1 at 0.3 eV, the lowest energy that is looked at, so no onset is given. A clear window, in which it stays under 1 just above the plasmon, is looked for only where the plasmon lies under 5 eV.", "At 633 nm, depending on the polarisation, it reflects 85% across c and 78% along c, a contrast of 7 points.", "The absorption of a small sphere of it in water has no strong, clear peak between 0.5 and 5 eV, but rises to 161 μm² per μm³ by 5 eV. The sphere's plasmon needs ε₁ near −3.5 and a small ε₂."]}, "run_times": {"this_property": ["r²SCAN single point with independent-particle optics (15 atoms, 180 k-points, 90-point k-mesh for the optics, 204 bands, k·p interpolation between the k-points): 66 s on 16 vCPUs (Intel Xeon)."]}}